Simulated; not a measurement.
{"formula": "PtO2(O2)", "space_group": "C2/m", "property": "a calculation that gave no result", "of": {"calculation": "magnetocrystalline anisotropy", "settings": {"functional": "r2SCAN", "self-consistent": false}}, "method": {"name": "magnetocrystalline anisotropy, for the crystal as relaxed in r²SCAN+rVV10", "program": "dft"}, "notes": ["The remaining notes are on the crystal's structure and ground state.", "Where the moments lie on non-metals, the gap in r²SCAN+rVV10 can be far narrower than a hybrid functional's.", "r²SCAN+rVV10 can choose the wrong magnetic order, or give one to a crystal that really has none."], "caution": "The crystal's structure or ground state is in some doubt; see the notes after the results.", "structure": {"cell": {"a": 5.393, "b": 3.108, "c": 8.549, "beta": 113.76}, "sites": [["Pt", "2a", 0, 0, 0], ["O", "4i", 0.0699, 0, 0.5751], ["O", "4i", 0.4098, 0, 0.12]], "relaxed_in": "r²SCAN+rVV10", "starting_structure": "a calculated one from the Alexandria database"}, "ground_state": {"method": "r²SCAN+rVV10", "program": "dft", "energy_above_hull_meV_per_atom": 56, "magnetic_order": "antiferromagnetic"}, "notes_on_the_results": {"notes": ["The anisotropy is not settled, since second variation couldn't be solved, and self-consistent runs alone aren't made for an order of so low a symmetry. The finest k-mesh has 96 points, with a smearing of 0.05 eV.", "The remaining notes are on the crystal's structure and ground state.", "In its magnetic order, a distortion strains the crystal by up to 1.1% and shifts atoms by up to 0.06 Å, which is averaged out in the structure that is given."]}, "run_times": {"this_calculation": ["r²SCAN single point with force-theorem magnetic anisotropy, stopped by an error (10 atoms, 96 k-points, spin-polarised): 20 s on 16 vCPUs (AMD EPYC).", "r²SCAN single point (10 atoms, 96 k-points, spin-polarised): 14 s on 4 vCPUs (AMD EPYC).", "pymatgen, Ewald sums of magnetic dipoles: 1 s on 4 vCPUs (Intel Xeon).", "Together these used 6.3 vCPU-minutes."]}}